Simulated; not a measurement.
{"material": "amorphous SiO₂/largely crystalline HfO₂ with an oxide layer of 50% Rb and 50% Sr, at 10.9×10¹⁴ cations/cm²", "family": "thinner and thicker dipole layers between amorphous silica and largely crystalline hafnia", "design": {"dopant": "Rb", "codopant": "Sr", "share": 50, "cations": 12}, "added_cations_1e14_per_cm2": {"Rb": 5.44, "Sr": 5.44}, "method": "Learned potentials made this structure. NEP89 quenched the two films, and PET-MAD relaxed them, and then, with every mass set to 25 u, melted the middle of the stack at 5000 K, held it at 3200 K for 4.5 ps, cooled it to 1400 K in 9 ps and then to 100 K, and relaxed it. r²SCAN at 500 eV (PAW, Γ point, dipole correction) then relaxed it for up to 12 steps, towards 0.12 eV/Å. Atoms tagged 0 stayed where the potentials put them, and those tagged 2 moved as one body. The undoped stacks' and crystalline oxides' values were calculated beforehand in the DFT code, with the same PAW files. A threshold shift is the vacuum step of a blank, which is the same stack with a layer of HfO₂, less this stack's. The blank's layer has as many cations as this one. What HSE06 adds to the blank is taken from a blank with eight. No cell was tested for whether bonds still join the silica to the hafnia.", "check_against_measurements": "At this dose the method failed its check. With La, Al and Y, mean shifts from the blank were 0.37 V off, where predicting no shift gives 0.29, though the three came out in the measured order. From the stack with no layer, which wasn't the check's zero, they were 0.20 V off. The measured values were interpolated or scaled from other doses, and the other elements and quantities are unchecked at this one. No measured shift was compared for Rb. Measured with Sr alone, in other stacks: the most negative of five caps of unknown dose (Kirsch et al., Applied Physics Letters, 2008), whose shifts were 0.25 to 0.6 V in size (Sivasubramani et al., VLSI Symposium 2007).", "limits": "There is no silicon channel, gate metal or fixed charge, and the layer was put at the interface by hand. The potentials have no explicit long-range electrostatics. PET-MAD's energies favour large dipoles more than r²SCAN's do, so it probably exaggerates differences between layers. The slab's free faces can set its gap. The melt's height is fixed by an assumed volume for each oxide, which the added thickness mostly repeats.", "note": "This is one small glass. Its step scatters from glass to glass by 0.6 to 1.2 V, depending on the layer, so only the mean of many is a prediction. A state's shares are as the DFT code divides it among the atoms, and another division would give other shares.", "zero_of_the_shifts": "The blank only adds HfO₂ to HfO₂, which should shift nothing, yet its vacuum step lies 0.41 ± 0.05 V from that of the stack with no layer, for an unknown cause. So the zero of these shifts is unsure by about that much, and those from the blank were mostly more negative than the measured ones.", "threshold_shift_of_all_cells_V": {"mean": -2.36, "standard_error": 0.113, "cells": 120, "mean_from_the_stack_with_no_layer": -1.944}, "r2SCAN": {"vacuum_step_hafnia_less_silica_eV": 2.339, "slab_gap_eV": 2.012, "highest_filled_state_shares": {"Si": 0.0, "O": 0.94, "Hf": 0.05, "Sr": 0.01, "Rb": 0.0}, "lowest_empty_state_shares": {"Si": 0.27, "O": 0.71, "Hf": 0.0, "Sr": 0.0, "Rb": 0.02}, "threshold_shift_V": -3.862, "largest_force_left_eV_per_angstrom": 0.059, "dopants": {"Rb": {"effective_coordination_number": 5.09, "oxygen_bond_angstrom": 2.889, "share_of_its_oxygens_on_Si": 0.53, "share_of_its_oxygens_on_Hf": 0.5}, "Sr": {"effective_coordination_number": 5.1, "oxygen_bond_angstrom": 2.493, "share_of_its_oxygens_on_Si": 0.04, "share_of_its_oxygens_on_Hf": 1.0}}, "Si_O_Si_bridges": 46, "oxygens_on_one_Si": 4, "O_O_bonds": 0}, "structure_from_the_learned_potentials": {"cell_angstrom": [10.5, 10.5, 31.0], "elements": "Si O O O O O O O O O Si Si O Si O O O O O Si O O Si Si Si O O Si O O O O O Si Si Si Si O O O Si O Si O O Si O Si O O O O O O O Si Si O O Si O Si Si O O Si O O O O O Si Hf Hf O Hf Hf O O O Hf O Hf O O O O O O O O O O O Hf Hf O O O O O O O O O O O Hf O O O Hf O Hf Hf O Hf O O Hf O Hf Hf O O Hf O O Hf O O Hf Hf O Hf O O O Hf O Hf O O Hf Sr O O Rb O O Rb Sr Rb O O O Sr Rb O Sr Rb O Sr Rb Sr", "tags": "010010000000111110100001100110100011110101010110101010110010011000011110111212122212222222211122112221121221121212111212122211122111212111121221111111111111111111111", "positions_angstrom": [[1.001, 0.464, 6.395], [0.852, 9.375, 10.17], [0.733, 9.462, 5.769], [10.414, 1.648, 6.054], [2.735, 9.042, 12.047], [9.079, 9.995, 8.733], [3.467, 5.588, 7.608], [7.79, 6.24, 5.407], [2.524, 7.428, 5.782], [0.857, 7.606, 7.72], [3.625, 1.691, 6.859], [9.263, 5.832, 5.99], [9.89, 2.546, 12.234], [4.284, 9.686, 12.081], [7.572, 1.361, 12.863], [7.698, 3.97, 12.367], [7.216, 6.56, 11.808], [1.061, 4.887, 7.957], [0.628, 0.158, 12.447], [0.24, 6.236, 8.35], [2.949, 3.075, 7.346], [9.174, 3.035, 8.087], [0.988, 7.881, 6.118], [8.115, 5.251, 11.458], [2.7, 4.857, 12.885], [4.939, 6.402, 5.459], [7.831, 2.153, 6.029], [0.516, 1.576, 11.589], [0.214, 6.522, 9.921], [4.55, 7.909, 7.539], [4.588, 2.07, 10.217], [6.599, 3.22, 8.087], [0.977, 0.293, 8.001], [2.572, 4.368, 8.22], [8.2, 2.419, 11.933], [0.045, 10.446, 9.24], [0.389, 6.419, 11.535], [7.438, 8.944, 10.577], [10.41, 6.859, 5.398], [5.35, 8.381, 12.206], [3.802, 6.824, 6.574], [7.887, 2.345, 10.319], [9.294, 2.764, 6.463], [8.034, 4.833, 9.874], [5.089, 1.95, 6.191], [6.414, 7.799, 11.141], [2.882, 4.061, 9.746], [7.906, 3.385, 9.064], [2.029, 2.084, 11.301], [3.947, 0.714, 8.092], [4.431, 0.241, 13.199], [9.305, 6.053, 7.614], [10.381, 1.251, 10.146], [6.349, 5.993, 7.569], [1.82, 5.719, 11.773], [3.344, 2.928, 10.828], [7.565, 9.588, 9.063], [6.233, 4.165, 5.632], [0.381, 7.909, 12.215], [6.339, 5.727, 5.963], [6.504, 0.295, 8.837], [4.95, 0.676, 9.389], [1.166, 9.27, 11.775], [2.498, 0.951, 5.947], [7.126, 8.416, 8.044], [6.422, 2.822, 6.5], [9.533, 4.225, 5.738], [9.616, 5.573, 12.015], [5.628, 7.174, 9.85], [3.736, 3.828, 12.108], [4.517, 10.022, 10.445], [5.906, 7.376, 8.274], [2.114, 3.24, 21.332], [8.866, 3.895, 21.12], [8.945, 3.568, 19.109], [8.827, 7.112, 25.174], [5.316, 8.754, 21.437], [1.823, 8.366, 23.589], [3.464, 9.718, 21.994], [1.826, 0.391, 23.784], [3.576, 9.778, 24.073], [5.326, 8.366, 23.591], [8.002, 2.004, 17.944], [0.079, 5.962, 25.597], [3.576, 3.155, 25.544], [8.826, 5.639, 23.788], [0.076, 8.402, 25.546], [5.324, 3.115, 23.588], [7.072, 3.154, 25.544], [7.075, 8.404, 25.549], [3.577, 0.715, 25.598], [6.593, 7.195, 21.294], [3.633, 4.508, 21.968], [8.648, 1.772, 21.056], [3.576, 4.527, 24.073], [0.076, 9.777, 24.076], [3.561, 5.772, 13.862], [9.879, 8.944, 16.102], [0.076, 3.154, 25.542], [7.075, 0.715, 25.602], [1.826, 3.117, 23.588], [4.851, 9.846, 19.838], [0.194, 4.082, 21.88], [3.577, 5.964, 25.6], [8.921, 9.065, 19.941], [8.825, 8.366, 23.591], [5.328, 0.39, 23.784], [10.257, 6.964, 16.197], [3.803, 7.192, 21.221], [5.325, 5.641, 23.785], [6.269, 1.846, 18.796], [7.075, 9.777, 24.078], [0.548, 4.765, 16.392], [1.827, 7.111, 25.171], [5.3, 5.581, 21.283], [6.9, 9.838, 22.002], [9.927, 0.396, 20.532], [8.825, 0.39, 23.789], [9.631, 7.162, 18.006], [5.326, 1.862, 25.171], [0.342, 7.07, 21.43], [8.826, 1.862, 25.173], [5.325, 7.112, 25.174], [7.074, 5.965, 25.598], [2.116, 4.007, 19.562], [3.011, 0.336, 19.937], [3.715, 2.003, 20.856], [0.076, 0.714, 25.598], [1.827, 1.864, 25.171], [8.707, 5.872, 20.596], [0.119, 9.633, 21.991], [1.919, 8.217, 21.528], [7.074, 4.528, 24.073], [1.782, 9.219, 19.823], [0.077, 4.527, 24.072], [5.469, 5.152, 19.448], [6.93, 4.289, 21.897], [1.808, 7.116, 15.916], [8.95, 7.66, 21.397], [1.829, 5.642, 23.781], [8.745, 9.158, 17.8], [3.572, 8.405, 25.543], [8.825, 3.116, 23.589], [2.328, 5.229, 15.555], [7.666, 5.792, 18.409], [8.847, 6.227, 15.086], [7.68, 0.243, 16.934], [2.216, 6.543, 18.784], [7.962, 3.196, 16.407], [1.634, 4.124, 13.861], [6.011, 6.454, 15.1], [5.51, 10.191, 17.671], [1.927, 9.954, 15.831], [3.712, 4.444, 16.574], [7.049, 8.196, 17.589], [9.683, 0.723, 18.503], [0.659, 2.913, 18.18], [8.097, 9.611, 14.16], [1.162, 1.48, 20.465], [6.114, 1.693, 21.471], [2.963, 7.536, 9.77], [3.195, 0.916, 18.07], [4.294, 3.256, 18.55], [5.486, 2.486, 14.33], [9.44, 3.994, 14.689]]}, "structure_after_r2SCAN": {"cell_angstrom": [10.5, 10.5, 31.0], "elements": "Si O O O O O O O O O Si Si O Si O O O O O Si O O Si Si Si O O Si O O O O O Si Si Si Si O O O Si O Si O O Si O Si O O O O O O O Si Si O O Si O Si Si O O Si O O O O O Si Hf Hf O Hf Hf O O O Hf O Hf O O O O O O O O O O O Hf Hf O O O O O O O O O O O Hf O O O Hf O Hf Hf O Hf O O Hf O Hf Hf O O Hf O O Hf O O Hf Hf O Hf O O O Hf O Hf O O Hf Sr O O Rb O O Rb Sr Rb O O O Sr Rb O Sr Rb O Sr Rb Sr", "tags": "010010000000111110100001100110100011110101010110101010110010011000011110111212122212222222211122112221121221121212111212122211122111212111121221111111111111111111111", "positions_angstrom": [[1.001, 0.464, 6.395], [0.866, 9.364, 10.161], [0.733, 9.462, 5.769], [10.414, 1.648, 6.054], [2.75, 9.062, 12.028], [9.079, 9.995, 8.733], [3.467, 5.588, 7.608], [7.79, 6.24, 5.407], [2.524, 7.428, 5.782], [0.857, 7.606, 7.72], [3.625, 1.691, 6.859], [9.263, 5.832, 5.99], [9.906, 2.571, 12.195], [4.298, 9.701, 12.063], [7.632, 1.286, 12.806], [7.687, 3.936, 12.344], [7.202, 6.538, 11.786], [1.061, 4.887, 7.957], [0.628, 0.16, 12.426], [0.24, 6.236, 8.35], [2.949, 3.075, 7.346], [9.174, 3.035, 8.087], [0.988, 7.881, 6.118], [8.098, 5.23, 11.461], [2.71, 4.869, 12.932], [4.939, 6.402, 5.459], [7.831, 2.153, 6.029], [0.53, 1.58, 11.587], [0.233, 6.515, 9.914], [4.55, 7.909, 7.539], [4.586, 2.075, 10.208], [6.599, 3.22, 8.087], [0.977, 0.293, 8.001], [2.572, 4.368, 8.22], [8.223, 2.397, 11.921], [0.052, 10.436, 9.254], [0.388, 6.402, 11.542], [7.44, 8.928, 10.564], [10.41, 6.859, 5.398], [5.334, 8.377, 12.174], [3.802, 6.824, 6.574], [7.901, 2.334, 10.297], [9.294, 2.764, 6.463], [8.017, 4.832, 9.859], [5.089, 1.95, 6.191], [6.415, 7.791, 11.145], [2.891, 4.056, 9.737], [7.906, 3.385, 9.064], [2.041, 2.088, 11.294], [3.947, 0.714, 8.092], [4.504, 0.303, 13.118], [9.305, 6.053, 7.614], [10.406, 1.254, 10.132], [6.349, 5.993, 7.569], [1.798, 5.677, 11.782], [3.356, 2.94, 10.854], [7.565, 9.588, 9.063], [6.233, 4.165, 5.632], [0.403, 7.9, 12.193], [6.339, 5.727, 5.963], [6.504, 0.295, 8.837], [4.947, 0.675, 9.399], [1.177, 9.272, 11.779], [2.498, 0.951, 5.947], [7.126, 8.416, 8.044], [6.422, 2.822, 6.5], [9.533, 4.225, 5.738], [9.601, 5.563, 11.975], [5.639, 7.16, 9.839], [3.749, 3.86, 12.11], [4.509, 9.997, 10.408], [5.906, 7.376, 8.274], [2.059, 3.331, 21.435], [8.817, 4.002, 21.224], [8.831, 3.708, 19.175], [8.793, 7.208, 25.254], [5.32, 8.855, 21.517], [1.79, 8.462, 23.67], [3.435, 9.843, 22.057], [1.793, 0.488, 23.864], [3.542, 9.875, 24.153], [5.292, 8.463, 23.672], [7.957, 2.125, 17.966], [0.046, 6.058, 25.678], [3.542, 3.252, 25.625], [8.793, 5.736, 23.868], [0.042, 8.498, 25.626], [5.291, 3.212, 23.668], [7.038, 3.25, 25.624], [7.042, 8.501, 25.629], [3.544, 0.812, 25.678], [6.508, 7.283, 21.196], [3.561, 4.608, 22.047], [8.612, 1.865, 21.087], [3.543, 4.623, 24.153], [0.042, 9.873, 24.156], [3.548, 5.852, 13.85], [9.806, 9.02, 16.123], [0.043, 3.25, 25.623], [7.042, 0.811, 25.683], [1.793, 3.213, 23.668], [4.845, 9.98, 19.931], [0.154, 4.154, 21.952], [3.543, 6.061, 25.681], [8.922, 9.131, 19.957], [8.792, 8.463, 23.672], [5.294, 0.487, 23.864], [10.21, 7.047, 16.198], [3.762, 7.297, 21.311], [5.291, 5.737, 23.865], [6.202, 1.99, 18.747], [7.042, 9.873, 24.158], [0.571, 4.851, 16.424], [1.794, 7.208, 25.252], [5.213, 5.673, 21.387], [6.898, 9.93, 22.069], [9.878, 0.485, 20.58], [8.792, 0.486, 23.869], [9.557, 7.225, 17.997], [5.293, 1.958, 25.252], [0.405, 7.168, 21.481], [8.792, 1.959, 25.253], [5.292, 7.208, 25.254], [7.041, 6.062, 25.678], [2.045, 4.087, 19.646], [2.987, 0.437, 20.055], [3.678, 2.115, 20.938], [0.043, 0.811, 25.679], [1.794, 1.96, 25.252], [8.757, 6.007, 20.817], [-0.013, 9.682, 22.046], [1.975, 8.31, 21.618], [7.041, 4.624, 24.153], [1.77, 9.311, 19.9], [0.044, 4.624, 24.153], [5.361, 5.204, 19.562], [6.884, 4.397, 21.958], [1.763, 7.24, 15.938], [9.066, 7.837, 21.546], [1.795, 5.738, 23.862], [8.695, 9.255, 17.845], [3.538, 8.502, 25.624], [8.792, 3.212, 23.67], [2.335, 5.368, 15.597], [7.528, 6.104, 18.824], [8.918, 6.304, 14.951], [7.628, 0.334, 16.975], [1.871, 6.605, 18.928], [7.982, 3.194, 16.327], [1.669, 4.131, 13.912], [6.047, 6.258, 15.544], [5.446, 10.31, 17.76], [1.772, 10.066, 16.292], [3.748, 4.669, 16.623], [6.99, 8.303, 17.624], [9.635, 0.835, 18.533], [0.564, 3.032, 18.296], [7.855, 9.585, 14.352], [1.115, 1.554, 20.554], [6.062, 1.815, 21.59], [3.004, 7.428, 9.883], [3.152, 1.024, 18.174], [4.2, 3.37, 18.628], [5.665, 2.422, 14.492], [9.508, 4.051, 14.733]]}, "run_times": ["melt and quench of 2 cells with the learned potential PET-MAD, 64 runs (165 atoms): 2,137 to 5,387 s each on 4 vCPUs (AMD EPYC, Intel Xeon).", "r²SCAN relaxation, 121 runs (165 atoms): 129 to 1,321 s each on 16 vCPUs (AMD EPYC, Intel Xeon).", "HSE06 single point, 4 runs (165 atoms): 450 to 978 s each on 16 vCPUs (AMD EPYC, Intel Xeon)."]}